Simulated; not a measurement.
{"formula": "LiBaB9O15", "space_group": "R-3c", "property": "the band gap in LAK, TASK, mTASK or HLE17, semilocal stand-ins for a hybrid", "method": {"name": "a meta-GGA made for gaps, starting from the crystal as relaxed in r²SCAN", "program": "VASP 6.6.1", "settings": {"functional": "mTASK"}, "run_in": "mTASK", "in_general": "Each meta-GGA is self-consistent on the ground state's structure and magnetic order, without spin–orbit coupling. Against measured gaps, our mean signed errors for s–p semiconductors and for insulators over 4.5 eV were: TASK +0.1 and −0.5 eV, mTASK +0.4 and +0.5, LAK −0.2 and −2.4, HLE17 −0.3 and −1.7, and r²SCAN −0.6 and −2.5. All were low for oxides with empty d shells, and TASK averaged −0.7 in oxides and fluorides. VASP gives the levels, and our own scripts find the band edges. Any check in GPAW calls Libxc through a wrapper of our own for LAK and HLE17, and makes some of its PAW files afresh."}, "structure": {"cell": {"a": 11.019, "c": 17.066}, "sites": [["Li", "6a", 0, 0, 0.25], ["Ba", "6b", 0, 0, 0], ["B", "18e", 0.4309, 0, 0.25], ["B", "36f", 0.0652, 0.2688, 0.1888], ["O", "18e", 0.1725, 0, 0.25], ["O", "36f", 0.0158, 0.2686, 0.9723], ["O", "36f", 0.1056, 0.5513, 0.7936]], "relaxed_in": "r²SCAN", "starting_structure": "a measured one from the Crystallography Open Database"}, "values": {"band_gap_in_mTASK_in_eV": 9.66, "excess_of_the_least_direct_gap_over_the_band_gap_in_mTASK_in_eV": 0}, "notes_on_the_results": {"notes": ["Band gap in mTASK, by VASP, on the structure that r²SCAN gave: 9.66 eV, direct, at Γ.", "Band gap in r²SCAN itself, by our DFT code in the ground state: 6.23 eV, direct, at Γ."]}, "run_times": {"this_calculation": ["VASP, mTASK ground state and band-edge search (52 atoms, 3×3×3 k-mesh): 13 min on 16 vCPUs (AMD EPYC)."]}}